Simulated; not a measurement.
{"material": "Mg3Co2Ga7", "space_group": "C2/c (15)", "method": "Plane-wave PAW DFT in our DFT code, on a perfect, fully ordered crystal, which may really be disordered, or stable only at another pressure or temperature. The main method, r²SCAN, relaxed it at 0 K within its space group, and searched its primitive cell for a lower electronic or magnetic state. Its Fermi surface is in r²SCAN, PBEsol, LAK (the meta-GGA of Lebeda, Aschebrock and Kümmel), HSE06 and r²SCAN with spin–orbit coupling, all from that structure and any moments, with no further search. Spin–orbit coupling is left out unless it's named. The interpolated bands were cut into sheets at a row of energies, for a thermal mean at 295 K, and Chambers's formula was summed over the electrons' semiclassical orbits on them, without magnetic breakdown. Except in any section on phonons, the scattering isn't calculated. Every state is assumed to have either the same mean free path λ or the same relaxation time, whose size then cancels from the weak-field Hall coefficient. In r²SCAN, PBEsol, LAK, HSE06 and r²SCAN with spin–orbit coupling the sheets are the program's coarser ones, since the run with the usual ones failed. The Hall tensors for assumed scattering in r²SCAN, PBEsol, LAK, HSE06 and r²SCAN with spin–orbit coupling, at 295 K, and any bands' parts of them, come instead from further runs, in which our own code summed the weak-field limit of Chambers's formula over the sheets' triangles, with no orbits. Those sheets were cut at the usual accuracy, though in PBEsol, LAK, HSE06 and r²SCAN with spin–orbit coupling without the program's optional refinement.", "definitions": "The Hall tensor R is that of E = (R B) × J, and is negative for electrons. Its mean is a third of its trace. The Hall density is 1/|eR|, from that mean, and counts the carriers only for a single round pocket. ρλ is the resistivity times an equal path, and its mean is that of the mean conductivity. The Hall mobility is the size of the mean R over the mean resistivity, so in an anisotropic metal it mixes directions. It's left out where the anisotropy is extreme, or puts it above the mobility for every choice of axes. The ballistic conductance is per area of the named plane. x lies along a, y in the plane of a and b, and z at right angles to both.", "tests": "Our tests, as shares of a Hall tensor's largest component (or of 0.5e-10 m³/C, if that is more), for assumed scattering: in the main method, finer meshes and sheets moved about 4,000 metals' tensors at 0 K by a median 0.3%, about one in 100 by over 10%, and the worst by 56%. Our own sum over the triangles stands in for the orbits where the usual sheets failed, where ρλ differs over tenfold between directions, or where the tensors at 0 and 295 K lie very far apart. In PBEsol, VASP with BoltzTraP2 repeated 131 cells of up to 8 atoms within a median 2.5% for equal paths and 5% for equal times, though a tenth were over about 20% off, and the worst 73%. The finer settings moved the mean transverse magnetoresistance at 100 T nm by a median 0.3% of itself and up to 20%, where it's over 0.001%. HSE06's k-mesh is twice as coarse as the others', and neither it nor the phonons' meshes were tested.", "lab_check": "Our Hall coefficients missed their lab check, which was fixed beforehand for equal paths. In 15 nonmagnetic compounds at room temperature, two of them silicides and none an aluminide, the main method's differed from the measured ones by a median 59%, with one sign wrong, and 5 of 14 elements' signs were wrong too. For equal times the compounds' differed by 57%, with no sign wrong. With the phonons' own scattering they differed by 39%, with no sign wrong, in the 14 that gave a value. Most of the measurements are of films or were read off figures, and three doubtful ones were left out. Other studies of three of our worst misses, which we looked for only afterwards, differ from those used by up to tenfold and lie nearer to ours, so these figures may overstate our errors up to twofold.", "doubts": ["Some of these results are doubtful; see the notes after them."], "with_the_phonons'_scattering": "Its phonons weren't calculated, so its stability is unchecked too.", "Hall_coefficient_at_295_K_for_assumed_scattering_1e-10_m3_C": {"r²SCAN": {"equal_mean_free_paths": {"xx": 5.59, "xz": 0.079, "yy": 0.993, "zx": -0.274, "zz": -3.42, "mean": 1.05}, "equal_relaxation_times": {"xx": 4.82, "xz": 1.88, "yy": 3.89, "zx": 0.317, "zz": -1.54, "mean": 2.39}}, "PBEsol": {"equal_mean_free_paths": {"xx": 3.58, "xz": -0.442, "yy": 0.143, "zx": -0.345, "zz": -4.0, "mean": -0.092}, "equal_relaxation_times": {"xx": 3.02, "xz": 1.23, "yy": 2.23, "zx": 0.273, "zz": -1.84, "mean": 1.14}}, "LAK": {"equal_mean_free_paths": {"xx": 6.0, "xz": 0.294, "yy": 1.67, "zx": -0.341, "zz": -3.21, "mean": 1.49}, "equal_relaxation_times": {"xx": 5.33, "xz": 2.16, "yy": 5.35, "zx": 0.284, "zz": -1.31, "mean": 3.12}}, "HSE06": {"equal_mean_free_paths": {"xx": 9.59, "xz": 3.66, "yy": 1.39, "zx": 0.465, "zz": -2.35, "mean": 2.88}, "equal_relaxation_times": {"xx": 8.08, "xz": 5.03, "yy": 5.18, "zx": 0.573, "zz": -1.97, "mean": 3.76}}, "r²SCAN with spin–orbit coupling": {"equal_mean_free_paths": {"xx": 5.81, "xz": 0.046, "yy": 0.905, "zx": -0.336, "zz": -3.47, "mean": 1.08}, "equal_relaxation_times": {"xx": 4.96, "xz": 1.77, "yy": 3.78, "zx": 0.257, "zz": -1.63, "mean": 2.37}}}, "its_mean_for_equal_paths": {"sign": "The methods disagree on its sign.", "range_across_methods_1e-10_m3_C": 2.97, "as_percent_of_their_mean_size": 230.0, "equal_times_give_the_opposite_sign_in": ["PBEsol"]}, "from_that_mean": {"r²SCAN": {"sign": "as of holes", "Hall_density_1e22_per_cm3": 5.92, "Hall_density_per_atom": 0.961, "Hall_mobility_for_each_nm_of_path_cm2_V_s": 0.51}, "LAK": {"sign": "as of holes", "Hall_density_1e22_per_cm3": 4.2, "Hall_density_per_atom": 0.681, "Hall_mobility_for_each_nm_of_path_cm2_V_s": 0.7}, "HSE06": {"sign": "as of holes", "Hall_density_1e22_per_cm3": 2.17, "Hall_density_per_atom": 0.352, "Hall_mobility_for_each_nm_of_path_cm2_V_s": 1.39}, "r²SCAN with spin–orbit coupling": {"sign": "as of holes", "Hall_density_1e22_per_cm3": 5.77, "Hall_density_per_atom": 0.936, "Hall_mobility_for_each_nm_of_path_cm2_V_s": 0.517}}, "by_band_in_r²SCAN_for_equal_paths": {"about": "The bands near the Fermi level, upwards in energy, but for those with next to no part. Two that a screw axis sticks together on a face of the zone count as one.", "bands": [{"percent_of_the_conductivity": 6.5, "part_of_the_mean_Hall_coefficient_1e-10_m3_C": 3.02}, {"percent_of_the_conductivity": 48.9, "part_of_the_mean_Hall_coefficient_1e-10_m3_C": 5.09}, {"percent_of_the_conductivity": 28.1, "part_of_the_mean_Hall_coefficient_1e-10_m3_C": -4.28}, {"percent_of_the_conductivity": 13.3, "part_of_the_mean_Hall_coefficient_1e-10_m3_C": -1.43}, {"percent_of_the_conductivity": 3.1, "part_of_the_mean_Hall_coefficient_1e-10_m3_C": -1.34}]}, "magnetoresistance": {"about": "The rise of the resistivity in a field, in % and to no finer than 0.001, for equal paths. It depends only on the field times the path. A mean is over fields and currents along x, y and z. These values have no lab check.", "transverse_mean": {"r²SCAN": {"100 T nm": 5.2, "1000 T nm": 110.0}, "PBEsol": {"100 T nm": 5.1, "1000 T nm": 110.0}, "LAK": {"100 T nm": 5.2, "1000 T nm": 100.0}, "HSE06": {"100 T nm": 5.1, "1000 T nm": 100.0}, "r²SCAN with spin–orbit coupling": {"100 T nm": 5.0, "1000 T nm": 100.0}}, "longitudinal_mean": {"r²SCAN": {"100 T nm": 2.8, "1000 T nm": 43.0}, "PBEsol": {"100 T nm": 2.8, "1000 T nm": 43.0}, "LAK": {"100 T nm": 2.8, "1000 T nm": 43.0}, "HSE06": {"100 T nm": 2.9, "1000 T nm": 46.0}, "r²SCAN with spin–orbit coupling": {"100 T nm": 2.6, "1000 T nm": 42.0}}, "in_r²SCAN_at_100_T_nm": {"field along x": {"current along x": 2.0, "current along y": 3.4, "current along z": 5.7}, "field along y": {"current along x": 3.2, "current along y": 2.0, "current along z": 5.6}, "field along z": {"current along x": 7.1, "current along y": 6.2, "current along z": 4.4}}}, "Fermi_surface": {"r²SCAN": {"rho_lambda_1e-16_ohm_m2": {"xx": 15.6, "xz": 1.32, "yy": 18.2, "zx": 1.32, "zz": 38.7, "mean": 20.7}, "mean_speed_1e5_m_s": 4.4, "ballistic_conductance_1e15_S_m2": {"(001)": 0.243, "(100)": 0.432, "(010)": 0.384, "(110)": 0.412, "(101)": 0.338, "(011)": 0.33, "(111)": 0.356}}, "PBEsol": {"rho_lambda_1e-16_ohm_m2": {"xx": 15.2, "xz": 0.77, "yy": 18.3, "zx": 0.77, "zz": 37.0, "mean": 20.3}, "mean_speed_1e5_m_s": 4.32, "ballistic_conductance_1e15_S_m2": {"(001)": 0.252, "(100)": 0.441, "(010)": 0.386, "(110)": 0.419, "(101)": 0.35, "(011)": 0.335, "(111)": 0.365}}, "LAK": {"rho_lambda_1e-16_ohm_m2": {"xx": 16.2, "xz": 1.94, "yy": 18.6, "zx": 1.94, "zz": 39.9, "mean": 21.3}, "mean_speed_1e5_m_s": 4.37, "ballistic_conductance_1e15_S_m2": {"(001)": 0.236, "(100)": 0.418, "(010)": 0.375, "(110)": 0.401, "(101)": 0.324, "(011)": 0.322, "(111)": 0.343}}, "HSE06": {"rho_lambda_1e-16_ohm_m2": {"xx": 15.7, "xz": 3.07, "yy": 17.5, "zx": 3.07, "zz": 43.6, "mean": 20.7}, "mean_speed_1e5_m_s": 5.58, "ballistic_conductance_1e15_S_m2": {"(001)": 0.228, "(100)": 0.431, "(010)": 0.393, "(110)": 0.416, "(101)": 0.323, "(011)": 0.328, "(111)": 0.348}}, "r²SCAN with spin–orbit coupling": {"rho_lambda_1e-16_ohm_m2": {"xx": 15.8, "xz": 1.49, "yy": 18.4, "zx": 1.49, "zz": 39.3, "mean": 20.9}, "mean_speed_1e5_m_s": 4.33, "ballistic_conductance_1e15_S_m2": {"(001)": 0.24, "(100)": 0.427, "(010)": 0.38, "(110)": 0.407, "(101)": 0.333, "(011)": 0.326, "(111)": 0.351}}}, "at_0_K": {"Hall_coefficient_1e-10_m3_C": {"r²SCAN": {"equal_mean_free_paths": {"xx": 6.11, "xz": -0.643, "yy": 1.13, "zx": -0.661, "zz": -3.69, "mean": 1.18}, "equal_relaxation_times": {"xx": 5.28, "xz": 1.62, "yy": 4.24, "zx": 0.231, "zz": -0.672, "mean": 2.95}}}, "largest_change_of_a_component_with_finer_meshes_and_sheets_in_r²SCAN": {"equal_mean_free_paths": {"1e-10_m3_C": 0.012, "percent_of_the_largest_component": 0.2}, "equal_relaxation_times": {"1e-10_m3_C": 0.014, "percent_of_the_largest_component": 0.3}}}, "copper_calculated_likewise": {"Hall_coefficient_at_295_K_1e-10_m3_C": {"with_the_phonons'_scattering": {"r²SCAN": -0.399, "PBEsol": -0.389, "RPBE": -0.477}, "equal_mean_free_paths": {"r²SCAN": -0.357, "PBEsol": -0.358, "LAK": -0.35, "HSE06": -0.375}, "equal_relaxation_times": {"r²SCAN": -0.452, "PBEsol": -0.453, "LAK": -0.444, "HSE06": -0.472}}, "transverse_magnetoresistance_at_100_T_nm_percent": {"r²SCAN": 0.027, "PBEsol": 0.027, "LAK": 0.027, "HSE06": 0.028}}, "structure_in_r²SCAN": {"conventional_cell": {"lengths_A": [8.9893, 9.3764, 9.2631], "angles_deg": [90.0, 93.72, 90.0]}, "primitive_vectors_A": [[4.4946, -4.6882, 0.0], [4.4946, 4.6882, 0.0], [-0.6016, 0.0, 9.2436]], "fractional_sites": [["Mg", 0.8515, 0.1485, 0.25], ["Mg", 0.1485, 0.8515, 0.75], ["Mg", 0.7478, 0.6389, 0.3043], ["Mg", 0.3611, 0.2522, 0.1957], ["Mg", 0.2522, 0.3611, 0.6957], ["Mg", 0.6389, 0.7478, 0.8043], ["Co", 0.968, 0.516, 0.8555], ["Co", 0.484, 0.032, 0.6445], ["Co", 0.032, 0.484, 0.1445], ["Co", 0.516, 0.968, 0.3555], ["Ga", 0.2317, 0.7683, 0.25], ["Ga", 0.7683, 0.2317, 0.75], ["Ga", 0.6947, 0.4371, 0.0178], ["Ga", 0.5629, 0.3053, 0.4822], ["Ga", 0.3053, 0.5629, 0.9822], ["Ga", 0.4371, 0.6947, 0.5178], ["Ga", 0.0555, 0.1915, 0.9728], ["Ga", 0.8085, 0.9445, 0.5272], ["Ga", 0.9445, 0.8085, 0.0272], ["Ga", 0.1915, 0.0555, 0.4728], ["Ga", 0.8889, 0.5557, 0.6017], ["Ga", 0.4443, 0.1111, 0.8983], ["Ga", 0.1111, 0.4443, 0.3983], ["Ga", 0.5557, 0.8889, 0.1017]]}, "notes_on_the_results": {"doubts": ["In HSE06 the program warned of a possible lower state, with a gap or unpaired spins, though true metals can get that warning too. None was searched for.", "In r²SCAN its bands' parts of the mean Hall coefficient for equal paths nearly cancel, so unequal scattering could change even its sign.", "In r²SCAN its ρλ differs 2.5-fold between directions, so a polycrystal's Hall coefficient can lie far from this mean."]}, "run_times": ["r²SCAN relaxation of the crystal, with a search for lower electronic states, in our DFT code (24 atoms): 1,827 s on 32 vCPUs (AMD EPYC).", "r²SCAN Fermi sheets at 295 K, with their orbits in a magnetic field, in our DFT code, in which at least one calculation stopped for want of memory: 299 s on 16 vCPUs (AMD EPYC).", "r²SCAN Fermi sheets at 295 K, with their orbits in a magnetic field, in our DFT code (24 atoms): 271 s on 16 vCPUs (Intel Xeon).", "r²SCAN Fermi sheets at 0 K, with their orbits in a magnetic field, in our DFT code, 2 runs (24 atoms): 186 to 407 s each on 16 vCPUs (AMD EPYC, Intel Xeon).", "PBEsol Fermi sheets at 295 K, with their orbits in a magnetic field, in our DFT code, in which at least one calculation stopped for want of memory: 889 s on 16 vCPUs (Intel Xeon).", "PBEsol Fermi sheets at 295 K, with their orbits in a magnetic field, in our DFT code (24 atoms): 134 s on 16 vCPUs (Intel Xeon).", "LAK Fermi sheets at 295 K, with their orbits in a magnetic field, in our DFT code, in which at least one calculation stopped for want of memory: 746 s on 16 vCPUs (Intel Xeon).", "LAK Fermi sheets at 295 K, with their orbits in a magnetic field, in our DFT code (24 atoms): 127 s on 16 vCPUs (Intel Xeon).", "HSE06 Fermi sheets at 295 K, with their orbits in a magnetic field, in our DFT code, in which at least one calculation stopped for want of memory: 1,036 s on 16 vCPUs (Intel Xeon).", "HSE06 Fermi sheets at 295 K, with their orbits in a magnetic field, in our DFT code (24 atoms): 198 s on 16 vCPUs (Intel Xeon).", "r²SCAN with spin–orbit coupling Fermi sheets at 295 K, with their orbits in a magnetic field, in our DFT code, in which at least one calculation stopped for want of memory: 1,793 s on 16 vCPUs (Intel Xeon).", "r²SCAN with spin–orbit coupling Fermi sheets at 295 K, with their orbits in a magnetic field, in our DFT code (24 atoms): 662 s on 16 vCPUs (Intel Xeon).", "r²SCAN Fermi sheets at 295 K, for the sum over their triangles, in our DFT code (24 atoms): 1,033 s on 16 vCPUs (Intel Xeon).", "PBEsol Fermi sheets at 295 K, for the sum over their triangles, in our DFT code (24 atoms): 68 s on 16 vCPUs (AMD EPYC).", "LAK Fermi sheets at 295 K, for the sum over their triangles, in our DFT code (24 atoms): 164 s on 16 vCPUs (Intel Xeon).", "HSE06 Fermi sheets at 295 K, for the sum over their triangles, in our DFT code (24 atoms): 403 s on 16 vCPUs (AMD EPYC).", "r²SCAN with spin–orbit coupling Fermi sheets at 295 K, for the sum over their triangles, in our DFT code (24 atoms): 416 s on 16 vCPUs (AMD EPYC)."]}